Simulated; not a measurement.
{"formula": "AgAu2Bi2", "space_group": "P4/mbm", "property": "Bader charges", "method": {"name": "r²SCAN, with Bader's analysis of the density", "program": "our DFT code", "known_error": "In our tests on over 100 crystals, our DFT code's and VASP's mean charges of an element differed by 0.01 e in the median, and by about 0.3 e at most, in perchlorates, where our DFT code's match a calculation with all the electrons."}, "notes": ["A Bader charge is not an oxidation state: in a salt it's usually smaller, and in an alloy it also counts how the atoms share the space.", "Our own script averages the atoms' charges, and gives any maximum of the density on a bond between two like atoms of a non-metal or metalloid to those atoms.", "Electrons between the atoms, as in an electride, count as an atom's unless the density has a maximum there.", "The values leave out spin–orbit coupling."], "values": {"mean_charges_e": {"Ag": 0.12, "Au": -0.58, "Bi": 0.52}, "mean_basin_volumes_Å3": {"Ag": 20.6, "Au": 22.6, "Bi": 25.4}}, "structure": {"cell": {"a": 7.373, "c": 4.288}, "sites": [["Ag", "2a", 0, 0, 0], ["Au", "4g", 0.1379, 0.6379, 0], ["Bi", "4h", 0.3309, 0.8309, 0.5]], "relaxed_in": "r²SCAN", "starting_structure": "a calculated one from the Alexandria database"}, "ground_state": {"method": "r²SCAN", "program": "our DFT code", "energy_above_hull_meV_per_atom": 119, "magnetic_order": "none"}, "run_times": {"this_property": ["Our DFT code, r²SCAN single point with Bader charges (10 atoms, 384 k-points): 64 s on 4 vCPUs (Intel Xeon)."]}}